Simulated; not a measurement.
{"formula": "Cu2VO3(AsO4)", "space_group": "Cm", "property": "band gap and magnetic moments under pressure", "method": {"name": "r²SCAN, from cells of slightly less and more volume with the shape and atoms relaxed, at 0 K", "program": "dft", "known_error": "In our tests of r²SCAN on nine mostly stiff crystals without moments, the gap's dE/d ln V was on average 1.0 eV from the measured one and its dE/dP 7 meV per GPa, though a soft crystal's error per GPa can be many times that, and those tests say nothing of a magnet's slopes."}, "notes": ["The remaining notes are on the crystal's structure and ground state.", "r²SCAN can choose the wrong magnetic order, or give one to a crystal that really has none."], "caution": "Some of these results are doubtful; see the notes after them.", "values": {"gap_slope_with_pressure_meV_per_GPa": null, "gap_slope_with_log_volume_eV": null, "least_direct_gap_slope_with_log_volume_eV": null, "log_moment_slope_with_log_volume": 0.25, "hydrostatic_bulk_modulus_GPa": 26.9}, "structure": {"cell": {"a": 7.316, "b": 8.199, "c": 4.986, "beta": 111.84}, "sites": [["Cu", "4b", 0, 0.184, 0], ["V", "2a", 0.3165, 0, 0.5581], ["As", "2a", 0.7281, 0, 0.3752], ["O", "2a", 0.1005, 0, 0.2468], ["O", "2a", 0.5118, 0, 0.4332], ["O", "2a", 0.9092, 0, 0.7094], ["O", "4b", 0.2277, 0.3289, 0.1892], ["O", "4b", 0.3279, 0.1642, 0.7586]], "relaxed_in": "r²SCAN", "starting_structure": "a calculated one from the Open Quantum Materials Database"}, "ground_state": {"method": "r²SCAN", "program": "dft", "energy_above_hull_meV_per_atom": 10, "band_gap_eV": 1.33, "magnetic_order": "antiferromagnetic"}, "notes_on_the_results": {"notes": ["With 2% less and more volume (steps of 0.02 in ln V), and the shape and atoms relaxed, in the same magnetic order, the pressure changes by +0.46 and −0.61 GPa, which is a bulk modulus of 26.9 GPa. Each 1% of volume changes a by 1.06%, b by 0.07% and c by 0.18%, and the angles too.", "The r²SCAN gap changes by −243 meV when squeezed and by +131 meV when stretched. Those make no single slope. The squeezed side alone gives a dE/d ln V of 12.13 eV and the stretched side 6.57, and neither counts as a result.", "The least direct gap changes by −256 meV when squeezed and by +92 meV when stretched. Those make no single slope. The squeezed side alone gives a dE/d ln V of 12.81 eV and the stretched side 4.58, and neither counts as a result.", "The integral of the spin density's size, which is 0.17 μB per atom, changes by −0.71% when squeezed and by +0.28% when stretched, so d ln m/d ln V is 0.25.", "The remaining notes are on the crystal's structure and ground state.", "The crystal's relaxation moved far from the starting structure.", "Without a U, the gap in r²SCAN of a compound with moments on an open d shell can be several times too narrow."]}, "run_times": {"this_property": ["r²SCAN relaxation in a fixed cell, 9 runs (22 atoms, 144 k-points, spin-polarised): from 1.9 min (2 steps) to 5.6 min (7 steps) on 16 vCPUs (AMD EPYC), summing to 27 min.", "r²SCAN single point with band energies, 3 runs (22 atoms, 144 k-points, spin-polarised): from 54 s (bands at 64 k-points) to 69 s (bands at 59 k-points) on 16 vCPUs (AMD EPYC), summing to 3.0 min.", "Together these used 8.1 vCPU-hours."]}}